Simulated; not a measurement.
{"formula": "Cs2Rb2ZnBi2", "space_group": "R-3m", "property": "relaxed structure and formation energy", "method": {"name": "r²SCAN+rVV10", "program": "dft"}, "notes": ["A learned potential took the relaxation's first steps, and DFT finished it. No distortion of lower symmetry was looked for, except any that an order of spins or orbitals brings, so the crystal may be unstable against one.", "The values with spin–orbit coupling rest on a further run, with no atom moved. All the others leave it out.", "The hull is built from a list of measured and predicted phases of these elements, in the same method. Most of those were relaxed by a learned potential and then loosely by DFT, which in a few left the potential's cell as it was.", "Without spin–orbit coupling, which lowers free atoms of Tl, Pb, Bi and Po, the cohesive energy is too high.", "The formation energy is relative to bcc Cs, bcc Rb, hcp Zn and rhombohedral Bi.", "Our list of phases has no other structure of this formula, so none was compared.", "Its two gaps alone don't show whether spin–orbit coupling has inverted the bands.", "Without spin–orbit coupling, the gap in r²SCAN+rVV10 of a compound of Pb, Bi or Po can be far wider than the real one, as it is in PbTe and Bi₂Te₃.", "With spin–orbit coupling a gap in r²SCAN+rVV10 is usually too narrow, unless the bands are inverted, so it needn't be nearer the real one than the gap without."], "structure": {"cell": {"a": 6.329, "c": 31.118}, "sites": [["Cs", "6c", 0, 0, 0.2062], ["Rb", "6c", 0, 0, 0.3724], ["Zn", "3a", 0, 0, 0], ["Bi", "6c", 0, 0, 0.0817]], "relaxed_in": "r²SCAN+rVV10", "before_relaxation": {"source": "a calculated one from the Open Quantum Materials Database", "space_group": "R-3m", "cell": {"a": 6.49, "c": 31.405}, "sites": [["Cs", "6c", 0, 0, 0.2088], ["Rb", "6c", 0, 0, 0.3778], ["Zn", "3a", 0, 0, 0], ["Bi", "6c", 0, 0, 0.0829]]}}, "values": {"formation_energy_eV_per_atom": -0.481, "energy_above_hull_meV_per_atom": 16, "cohesive_energy_eV_per_atom": 1.91, "band_gap_eV": 0.71, "gap_is_direct": false, "least_direct_gap_eV": 0.85, "density_g_per_cm3": 4.25, "volume_Å3_per_atom": 51.4, "magnetic_order": "none", "formation_energy_with_spin_orbit_eV_per_atom": -0.475, "band_gap_with_spin_orbit_eV": 0.43, "least_direct_gap_with_spin_orbit_eV": 0.43, "dimensions_of_bonding": 3, "is_polar": false, "nearest_neighbours_Å": {"Zn–Bi": 2.54, "Rb–Zn": 3.85, "Cs–Bi": 3.88}, "neighbours": {"Cs": "4 Bi (1 at 3.88 and 3 at 3.92 Å), 3 Cs at 4.41 Å and 3 Rb at 4.57 Å", "Rb": "3 Zn at 3.85 Å, 3 Bi at 3.89 Å, 3 Rb at 4.39 Å and 3 Cs at 4.57 Å", "Zn": "2 Bi at 2.54 Å (180° apart) and 6 Rb at 3.85 Å", "Bi": "1 Zn at 2.54 Å, 4 Cs (1 at 3.88 and 3 at 3.92 Å) and 3 Rb at 3.89 Å"}, "lowest_mixture_of_other_formulas": [{"formula": "Cs4ZnBi2", "space_group": "C222_1", "share_of_atoms": 0.5, "formation_energy_eV_per_atom": -0.524, "structure_is_by_analogy": true}, {"formula": "Rb4ZnBi2", "space_group": "C222_1", "share_of_atoms": 0.5, "formation_energy_eV_per_atom": -0.47, "structure_is_by_analogy": true}], "energy_above_that_mixture_meV_per_atom": 16}, "notes_on_the_results": {"notes": ["No moments survive from a start with parallel spins.", "The band gap is indirect, from the zone-boundary point k = (0.5, 0, 0.5) to Γ. The least direct gap lies at Γ. Here k is in the reciprocal axes of the conventional cell."], "on_the_method": {"known_error": "On compounds with a large volume per atom in our tests, it missed measured formation enthalpies by 0.06 eV per atom and volumes by 1.7% on average. Its competing phases and elements may have used any of our builds. Put on one zero, their energies agreed within 0.13 meV per atom in nine of ten, but about one magnetic run in fifty ended in another state."}}, "run_times": {"relaxation_and_ground_state": ["The learned potential PET-MAD, first guess at the structure, which DFT may not use (7 atoms): 11 s on 4 vCPUs (AMD EPYC).", "r²SCAN+rVV10 single point, 3 runs (7 atoms): from 6 s (32 k-points) to 11 s (200 k-points) on 4 vCPUs (AMD EPYC), summing to 27 s.", "r²SCAN+rVV10 relaxation (7 atoms, 50 k-points, 6 steps): 20 s on 4 vCPUs (AMD EPYC).", "r²SCAN+rVV10 relaxation (7 atoms, 108 k-points, 2 steps): 9 s on 16 vCPUs (AMD EPYC).", "r²SCAN+rVV10 single point with band energies, 2 runs (7 atoms, 64 k-points): 7 s (bands at 9 k-points) and 13 s (bands at 49 k-points) on 4 vCPUs (AMD EPYC).", "r²SCAN+rVV10+SOC single point with band energies, 2 runs (7 atoms, 32 k-points): 10 s (bands at 10 k-points) and 10 s (with a search for the band edges over many further k-points) on 16 vCPUs (AMD EPYC).", "Together these used 13 vCPU-minutes."]}}